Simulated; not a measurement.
{"formula": "RbBiF6", "space_group": "R-3", "property": "Seebeck coefficient against doping and temperature", "of": {"carriers": "electrons"}, "method": {"name": "Boltzmann equation at a constant relaxation time, on HSE06's bands with spin–orbit coupling, as our own script fitted them to its levels and r²SCAN's", "program": "The DFT code and BoltzTraP2 26.3.1", "known_error": "In our only tests with gaps over 1 eV in r²SCAN, on three oxides and TiCoSb, whose gaps reach 2.2 eV, it fell short of all 14 measured coefficients, typically by a third."}, "notes": ["BoltzTraP2 interpolated the bands from 84 k-points that symmetry leaves distinct, and misses further points near the edges by about 3 meV.", "Each mass is that of one parabolic band with as many electrons and the same conductivity or Seebeck coefficient.", "The values without an axis are for grains of all orientations side by side.", "While one sign of carrier conducts, the coefficient depends on how the relaxation time changes with energy, and not on its length. The second set of values has scattering in proportion to the density of states, which in doped crystals missed measurements by more, nearly always falling short, and sometimes had the wrong sign.", "The highest power factor is sought among the dopings of 10¹⁷ to 10²¹ per cm³ that give the coefficient the carriers' own sign, and leave the Fermi level within 0.5 eV of the gap.", "Doping only moves the Fermi level in the static crystal's bands, which is crude at 10²¹ per cm³. Phonon drag and polarons are left out, and whether the crystal can be so doped or so heated isn't calculated.", "The remaining notes are on the crystal's structure and ground state.", "The gap of a halide in r²SCAN is typically 25 to 35% too narrow, by our tests."], "caution": "Some of these results are doubtful; see the notes after them.", "structure": {"cell": {"a": 7.713, "c": 7.796}, "sites": [["Rb", "3a", 0, 0, 0], ["Bi", "3b", 0, 0, 0.5], ["F", "18f", 0.0551, 0.2301, 0.6543]], "relaxed_in": "r²SCAN", "starting_structure": "a calculated one from the Materials Project"}, "values": {"net_doping_per_cm3": [1e+18, 1e+19, 1e+20, 1e+21], "seebeck_coefficient_microvolt_per_K": {"300 K": [-509, -313, -136, -35], "600 K": [-602, -404, -214, -68], "900 K": [-656, -458, -264, -94]}, "seebeck_coefficient_with_scattering_by_density_of_states_microvolt_per_K": {"300 K": [-453, -259, -92, -1], "600 K": [-542, -345, -157, -11], "900 K": [-594, -396, -202, -32]}, "seebeck_coefficient_by_axis_microvolt_per_K": {"a": {"300 K": [-509, -313, -136, -35], "600 K": [-601, -404, -214, -67], "900 K": [-656, -458, -263, -94]}, "c": {"300 K": [-509, -313, -137, -36], "600 K": [-603, -405, -215, -68], "900 K": [-657, -459, -265, -95]}}, "conductivity_over_relaxation_time_1e18_per_ohm_m_s": {"300 K": [0.023, 0.23, 2.2, 15], "600 K": [0.021, 0.2, 2.0, 14], "900 K": [0.017, 0.17, 1.6, 12]}, "conductivity_over_relaxation_time_by_axis_1e18_per_ohm_m_s": {"a": {"300 K": [0.023, 0.23, 2.2, 15], "600 K": [0.021, 0.21, 2.0, 14], "900 K": [0.017, 0.17, 1.6, 12]}, "c": {"300 K": [0.023, 0.23, 2.2, 15], "600 K": [0.02, 0.2, 1.9, 14], "900 K": [0.017, 0.17, 1.6, 12]}}, "fermi_level_above_the_conduction_band_bottom_eV": {"300 K": [-0.09, -0.03, 0.06, 0.26], "600 K": [-0.24, -0.12, 0.02, 0.24], "900 K": [-0.41, -0.23, -0.04, 0.21]}, "conductivity_mass_in_electron_masses": {"300 K": [1.2, 1.2, 1.3, 1.8], "600 K": [1.4, 1.4, 1.4, 2.0], "900 K": [1.7, 1.7, 1.7, 2.4]}, "seebeck_mass_in_electron_masses": {"300 K": [1.1, 1.1, 1.1, 1.2], "600 K": [1.2, 1.2, 1.2, 1.2], "900 K": [1.2, 1.2, 1.2, 1.1]}, "highest_power_factor_over_relaxation_time_1e10_W_per_m_K2_s": {"300 K": 4.1, "600 K": 10, "900 K": 14}, "doping_at_that_power_factor_per_cm3": {"300 K": 1e+20, "600 K": 2e+20, "900 K": 3e+20}, "seebeck_coefficient_at_that_power_factor_microvolt_per_K": {"300 K": -139, "600 K": -152, "900 K": -171}, "gap_of_these_bands_eV": 5.34}, "ground_state": {"method": "r²SCAN", "program": "dft", "energy_above_hull_meV_per_atom": 0, "magnetic_order": "none"}, "notes_on_the_results": {"notes": ["The bands are r²SCAN's, corrected by a fit to HSE06's own levels at 65 k-points. Near the edges the fit misses a point that is left out of it by about 14 meV, on average.", "The bands have a gap of 5.34 eV, against a gap of 3.91 eV in r²SCAN with spin–orbit coupling.", "Within 0.3 eV of their bottom, the conduction bands have minima at Γ (one valley). Near the valence band's top the fit misses one of HSE06's own levels by 66 meV."]}, "run_times": {"this_property": ["r²SCAN+SOC single point with band energies, 3 runs (8 atoms, 81 k-points): from 8 s (bands at 65 k-points) to 13 s (bands at 50 k-points) on 16 vCPUs (Intel Xeon), summing to 29 s.", "r²SCAN+SOC single point with band energies (8 atoms, 81 k-points, bands at 9 k-points): 15 s on 4 vCPUs (Intel Xeon).", "Gaussian-process model of a hybrid's correction to the bands, 4 runs: 1 to 3 s each on 4 vCPUs (AMD EPYC), summing to 8 s.", "HSE06+SOC single point with band energies, 3 runs (8 atoms, 54 k-points, light settings): from 55 s (bands at 21 k-points) to 2.2 min (bands at 16 k-points) on 16 vCPUs (Intel Xeon), summing to 4.6 min.", "BoltzTraP2, band interpolation and Boltzmann transport (8 atoms, 14 bands, 84 irreducible k-points): 6 s on 4 vCPUs (AMD EPYC).", "BoltzTraP2, band interpolation and search for valleys (8 atoms, 14 bands, 84 irreducible k-points): 2 s on 4 vCPUs (AMD EPYC).", "Together these used 83 vCPU-minutes."]}}